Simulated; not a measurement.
{"material": "amorphous La₀.₇Zr₀.₃O₁.₆₅ on Si₃Ge", "family": "amorphous insulators on silicon, germanium and other cubic channels", "design": {"channel": "Si3Ge", "host": "La", "guest": "Zr", "share": 0.3, "nitrogen": 0}, "what": "one periodic stack of amorphous La₀.₇Zr₀.₃O₁.₆₅ and Si₃Ge(001), with two interfaces", "formula": "La28Zr12Ge24O82Si64", "method": "A stack is periodic, with two abrupt interfaces on Si₃Ge(001), and has no native oxide, interlayer, hydrogen or fixed charge. The insulator has just enough extra anions to take the electrons of the faces' cut bonds. The channel is an unstrained, ordered cell of eight atoms, and not a random alloy. The insulator was melted and quenched between the faces by the learned potential PET-MAD, with every mass set to 25 u, under restraints that keep the channel whole, its back bonds free of anions, the anions apart and the film unpolarised. Then r²SCAN relaxed it for up to about eight steps at one k-point, with the channel's inner planes held, and lined up the two sides by the potentials at their atoms. The insulator's edges are medians over 6 cells of the glass alone, which PET-MAD quenched and r²SCAN relaxed. They are from PBE0 with 1/ε∞ of exact exchange, in one snapshot of PET-MAD's zero-point and 300 K vibrations. The channel's edges are HSE06's at r²SCAN's lattice, with the valence edge raised as spin–orbit coupling raises r²SCAN's. The code is our DFT code, but for the channel's lattice and spin–orbit shift and the glass's ε∞, which are VASP's.", "check_against_measurements": {"summary": "This method failed its check, against internal photoemission from one group on 12 channels and photoemission from seven groups on silicon. Between channels, a change in the insulator's conduction edge over the channel's valence edge was 0.68 eV off (root mean square), where 0.5 was allowed and predicting no change gives 0.70. A change of insulator was 0.69 eV off for electrons, against 0.64, and 0.87 for holes, against 0.92. Without silica, both were about twice as far off as predicting no change. Against internal photoemission, the conduction edges of insulators other than silica lay 0.5 eV too low on silicon, on average, and 0.5 eV too high on germanium. Barriers for holes were 0.7 eV too high on average, and Al₂O₃'s and HfO₂'s on silicon 0.9 to 2.3 eV too high. Nine of the alloy channels weren't compared, SiGe among them. The channel's gap, which the barrier for electrons subtracts, is unchecked, as are the density, the permittivity and the bonds.", "properties": {}}, "caveats": ["The potential feels no long-range field, and it sets where the ions near the interface end up, and so the interface's dipole. Melting eight pairs again in r²SCAN moved their mean barriers by up to 0.7 eV, and the standard errors leave that out.", "A stack has a gap if r²SCAN gives it over 0.3 eV at its one k-point. The others are averaged in, and the mean is unsound if they are the majority.", "By our own rule, a cell is partly crystallised if its cations' strongest Bragg peak is over half a perfect crystal's. Glassy ones have 0.15 to 0.4 of it, and some lie between.", "The hybrid's gaps of these glasses can miss those of real films by about 2 eV either way. Silica's is 9.9 eV against a measured 8.9 (Afanas'ev and Stesmans, 2000)."], "against_photoemission": "This very pair wasn't compared. In the check's AlLaO₃ on Si, the insulator's conduction edge over the channel's valence edge is within 0.1 eV of one group's measured value, and the barrier for holes is 0.36 eV above what follows from that group's gap of the insulator. In the check's LaLuO₃ on Si, the insulator's conduction edge over the channel's valence edge is 0.12 eV below one group's measured value, and the barrier for holes is 0.21 eV above what follows from that group's gap of the insulator. In the check's LaScO₃ on Si, the insulator's conduction edge over the channel's valence edge is 0.18 eV below one group's measured value, and the barrier for holes is within 0.1 eV of what follows from that group's gap of the insulator. This design may miss by another amount.", "this_stack": {"electron_barrier_ev": 1.686, "hole_barrier_ev": 2.869, "r2scan_gap_at_one_k_point_ev": 1.178}, "mean_of_all_stacks": {"electron_barrier_ev": 2.028, "hole_barrier_ev": 2.525, "percent_with_a_gap": 90.0}, "partly_crystallised": false, "strongest_bragg_peak_of_the_cations": 0.296, "mean_atom_of_the_channel_faces": {"bonds_to_insulator_anions": 2.062, "bonds_to_insulator_cations": 0.0, "bonds_along_the_face": 0.0, "share_with_under_four_bonds": 0.0}, "largest_force_left_ev_angstrom": 0.06, "quench_ps": 13.8, "structure_from_learned_potential": {"lattice_angstrom": [[10.99, 0.0, 0.0], [0.0, 10.99, 0.0], [0.0, 0.0, 32.473]], "sites_fractional": [["Si", 0.9765, 0.9867, 0.4255], ["Si", 0.2766, 0.2661, 0.4232], ["Si", 0.0098, 0.5348, 0.4222], ["Si", 0.2288, 0.7256, 0.432], ["Si", 0.52, 0.0218, 0.4198], ["Si", 0.7353, 0.2159, 0.4283], ["Si", 0.4767, 0.487, 0.4236], ["Si", 0.7768, 0.7745, 0.4246], ["Ge", 0.12, 0.3752, 0.3851], ["Si", 0.383, 0.1328, 0.3793], ["Ge", 0.1276, 0.8743, 0.3875], ["Si", 0.3709, 0.6311, 0.3838], ["Ge", 0.6309, 0.3738, 0.3867], ["Si", 0.8742, 0.1239, 0.3813], ["Ge", 0.6277, 0.8728, 0.3818], ["Si", 0.8807, 0.6415, 0.3791], ["Si", 0.9993, 0.2502, 0.3399], ["Ge", 0.2512, 0.0011, 0.3405], ["Si", 0.0074, 0.7582, 0.3381], ["Ge", 0.2496, 0.5007, 0.3397], ["Si", 0.5061, 0.2566, 0.3384], ["Ge", 0.7508, 0.0004, 0.3376], ["Si", 0.4983, 0.7494, 0.3398], ["Ge", 0.753, 0.5036, 0.3405], ["Si", 0.1236, 0.1264, 0.2961], ["Si", 0.3764, 0.3736, 0.2961], ["Si", 0.1236, 0.6264, 0.2961], ["Si", 0.3764, 0.8736, 0.2961], ["Si", 0.6236, 0.1264, 0.2961], ["Si", 0.8764, 0.3736, 0.2961], ["Si", 0.6236, 0.6264, 0.2961], ["Si", 0.8764, 0.8736, 0.2961], ["Si", 0.9986, 0.0014, 0.2548], ["Si", 0.2514, 0.2486, 0.2548], ["Si", 0.9986, 0.5014, 0.2548], ["Si", 0.2514, 0.7486, 0.2548], ["Si", 0.4986, 0.0014, 0.2548], ["Si", 0.7514, 0.2486, 0.2548], ["Si", 0.4986, 0.5014, 0.2548], ["Si", 0.7514, 0.7486, 0.2548], ["Ge", 0.1236, 0.3736, 0.2125], ["Si", 0.3764, 0.1264, 0.2125], ["Ge", 0.1236, 0.8736, 0.2125], ["Si", 0.3764, 0.6264, 0.2125], ["Ge", 0.6236, 0.3736, 0.2125], ["Si", 0.8764, 0.1264, 0.2125], ["Ge", 0.6236, 0.8736, 0.2125], ["Si", 0.8764, 0.6264, 0.2125], ["Si", 0.9986, 0.2486, 0.1692], ["Ge", 0.2514, 0.0014, 0.1692], ["Si", 0.9986, 0.7486, 0.1692], ["Ge", 0.2514, 0.5014, 0.1692], ["Si", 0.4986, 0.2486, 0.1692], ["Ge", 0.7514, 0.0014, 0.1692], ["Si", 0.4986, 0.7486, 0.1692], ["Ge", 0.7514, 0.5014, 0.1692], ["Si", 0.1236, 0.1264, 0.1269], ["Si", 0.3764, 0.3736, 0.1269], ["Si", 0.1236, 0.6264, 0.1269], ["Si", 0.3764, 0.8736, 0.1269], ["Si", 0.6236, 0.1264, 0.1269], ["Si", 0.8764, 0.3736, 0.1269], ["Si", 0.6236, 0.6264, 0.1269], ["Si", 0.8764, 0.8736, 0.1269], ["Si", 0.9988, 0.0011, 0.0836], ["Si", 0.2475, 0.2538, 0.086], ["Si", 0.9991, 0.4997, 0.086], ["Si", 0.2523, 0.75, 0.0849], ["Si", 0.4967, 0.9997, 0.0855], ["Si", 0.7526, 0.2512, 0.0825], ["Si", 0.501, 0.4981, 0.0847], ["Si", 0.7501, 0.7506, 0.0845], ["Ge", 0.0954, 0.3494, 0.0441], ["Si", 0.3735, 0.1286, 0.0449], ["Ge", 0.1215, 0.8697, 0.041], ["Si", 0.3716, 0.6177, 0.0438], ["Ge", 0.6275, 0.3783, 0.0381], ["Si", 0.8845, 0.1325, 0.0392], ["Ge", 0.6127, 0.8664, 0.0415], ["Si", 0.8821, 0.6303, 0.0432], ["Si", 0.9813, 0.1961, 0.978], ["Ge", 0.225, 0.0232, 0.9998], ["Si", 0.0242, 0.7227, 0.9982], ["Ge", 0.2214, 0.4966, 0.0067], ["Si", 0.5153, 0.2278, 0.0015], ["Ge", 0.7408, 0.0059, 0.9992], ["Si", 0.5064, 0.7141, 0.9986], ["Ge", 0.7459, 0.5305, 0.9953], ["O", 0.5861, 0.5569, 0.7315], ["O", 0.6632, 0.6423, 0.5468], ["O", 0.3275, 0.4648, 0.5852], ["Zr", 0.5694, 0.2197, 0.5727], ["La", 0.1188, 0.1828, 0.9011], ["Zr", 0.4025, 0.4595, 0.7306], ["O", 0.822, 0.3546, 0.8809], ["O", 0.0295, 0.2649, 0.7496], ["La", 0.8305, 0.8004, 0.9049], ["O", 0.118, 0.6262, 0.4399], ["O", 0.5814, 0.4186, 0.9134], ["O", 0.1998, 0.0101, 0.8672], ["La", 0.5187, 0.7517, 0.4955], ["La", 0.3727, 0.0914, 0.8417], ["O", 0.0229, 0.685, 0.5759], ["O", 0.742, 0.1932, 0.8118], ["O", 0.7979, 0.2472, 0.4724], ["La", 0.2216, 0.1909, 0.7333], ["O", 0.5613, 0.2973, 0.6259], ["O", 0.9719, 0.7733, 0.9553], ["O", 0.4079, 0.186, 0.5417], ["O", 0.2764, 0.452, 0.9571], ["O", 0.0066, 0.3298, 0.9585], ["O", 0.3674, 0.5384, 0.882], ["La", 0.1358, 0.101, 0.6178], ["O", 0.1095, 0.0772, 0.6872], ["O", 0.3405, 0.5994, 0.7627], ["La", 0.2509, 0.4596, 0.8268], ["La", 0.5251, 0.5623, 0.6012], ["La", 0.8557, 0.0533, 0.5185], ["O", 0.4455, 0.239, 0.9576], ["O", 0.0194, 0.0537, 0.4676], ["O", 0.6207, 0.6318, 0.9846], ["Zr", 0.082, 0.9739, 0.8189], ["O", 0.7177, 0.7071, 0.4639], ["O", 0.445, 0.956, 0.4562], ["La", 0.0128, 0.4983, 0.9177], ["La", 0.0272, 0.3152, 0.4952], ["La", 0.6163, 0.8014, 0.6954], ["O", 0.1217, 0.1375, 0.9796], ["O", 0.7274, 0.957, 0.9457], ["O", 0.1115, 0.3273, 0.6206], ["La", 0.7792, 0.1341, 0.8824], ["Zr", 0.2801, 0.3808, 0.6396], ["La", 0.4906, 0.9828, 0.9519], ["O", 0.7678, 0.855, 0.6494], ["O", 0.0553, 0.514, 0.791], ["O", 0.3284, 0.2793, 0.8762], ["O", 0.2473, 0.2177, 0.47], ["O", 0.87, 0.7003, 0.7775], ["O", 0.5238, 0.2832, 0.7221], ["O", 0.6401, 0.7637, 0.7892], ["O", 0.2366, 0.0339, 0.7849], ["Zr", 0.0188, 0.6713, 0.8225], ["Zr", 0.7097, 0.5841, 0.777], ["O", 0.4434, 0.7691, 0.9575], ["O", 0.9785, 0.1232, 0.8491], ["La", 0.3146, 0.0258, 0.5078], ["O", 0.7381, 0.9552, 0.742], ["O", 0.2795, 0.9585, 0.5833], ["O", 0.0061, 0.1709, 0.5502], ["O", 0.2794, 0.7587, 0.4779], ["Zr", 0.4416, 0.8767, 0.5898], ["Zr", 0.5715, 0.8385, 0.8441], ["O", 0.9299, 0.482, 0.4596], ["La", 0.6822, 0.4005, 0.6854], ["Zr", 0.7561, 0.0157, 0.62], ["Zr", 0.8194, 0.8761, 0.7903], ["La", 0.7355, 0.4903, 0.5007], ["O", 0.5129, 0.9831, 0.8838], ["O", 0.335, 0.3364, 0.7754], ["O", 0.4695, 0.9373, 0.7106], ["O", 0.5078, 0.5323, 0.4706], ["O", 0.1461, 0.7989, 0.7996], ["O", 0.402, 0.7115, 0.5593], ["La", 0.298, 0.7261, 0.9003], ["Zr", 0.7126, 0.5062, 0.8856], ["O", 0.7056, 0.1143, 0.6762], ["O", 0.2256, 0.4049, 0.7015], ["O", 0.7209, 0.5512, 0.6358], ["O", 0.8092, 0.9165, 0.5682], ["O", 0.8168, 0.4552, 0.7498], ["O", 0.8065, 0.5435, 0.9437], ["La", 0.4943, 0.1225, 0.6714], ["O", 0.1754, 0.4517, 0.5125], ["O", 0.7443, 0.1637, 0.5708], ["O", 0.1213, 0.6159, 0.9822], ["O", 0.5586, 0.0314, 0.6087], ["O", 0.6503, 0.7079, 0.8806], ["O", 0.3099, 0.2048, 0.6494], ["O", 0.7356, 0.9373, 0.8441], ["O", 0.6241, 0.1286, 0.9893], ["La", 0.9109, 0.1084, 0.7073], ["O", 0.9537, 0.8467, 0.8428], ["O", 0.8678, 0.8875, 0.4415], ["O", 0.8885, 0.6059, 0.8658], ["O", 0.5185, 0.7653, 0.6331], ["O", 0.9597, 0.9868, 0.7718], ["La", 0.915, 0.3326, 0.8153], ["O", 0.9233, 0.1255, 0.9374], ["Zr", 0.4046, 0.39, 0.918], ["La", 0.6199, 0.1163, 0.7645], ["La", 0.903, 0.3107, 0.6015], ["O", 0.4265, 0.4816, 0.6674], ["O", 0.5764, 0.3801, 0.5428], ["La", 0.8243, 0.7101, 0.5928], ["O", 0.3749, 0.3779, 0.4343], ["O", 0.626, 0.1151, 0.4389], ["O", 0.498, 0.9798, 0.7996], ["O", 0.283, 0.9764, 0.9515], ["O", 0.9197, 0.0956, 0.6316], ["O", 0.084, 0.3643, 0.8644], ["O", 0.3925, 0.7865, 0.8409], ["La", 0.3691, 0.3795, 0.5141], ["La", 0.1875, 0.6361, 0.545], ["O", 0.8853, 0.3339, 0.6765], ["La", 0.341, 0.8231, 0.7722], ["La", 0.0107, 0.451, 0.7185], ["O", 0.1367, 0.6291, 0.8691], ["O", 0.8864, 0.4171, 0.5418], ["O", 0.6729, 0.4887, 0.8248], ["O", 0.4931, 0.9261, 0.5341]]}, "structure_after_r2scan": {"lattice_angstrom": [[10.99, 0.0, 0.0], [0.0, 10.99, 0.0], [0.0, 0.0, 32.473]], "sites_fractional": [["Si", 0.974, 0.9818, 0.4249], ["Si", 0.274, 0.2602, 0.4218], ["Si", 0.0102, 0.5306, 0.4221], ["Si", 0.2273, 0.7228, 0.4309], ["Si", 0.5197, 0.0178, 0.4188], ["Si", 0.7331, 0.2124, 0.4271], ["Si", 0.4744, 0.4799, 0.4229], ["Si", 0.7743, 0.7701, 0.4235], ["Ge", 0.1181, 0.3712, 0.3851], ["Si", 0.382, 0.1287, 0.3786], ["Ge", 0.126, 0.8718, 0.3871], ["Si", 0.371, 0.6278, 0.384], ["Ge", 0.6301, 0.3714, 0.3864], ["Si", 0.8732, 0.1209, 0.3812], ["Ge", 0.6268, 0.8701, 0.3809], ["Si", 0.8815, 0.6378, 0.379], ["Si", 0.9974, 0.2481, 0.3395], ["Ge", 0.2497, 0.999, 0.3398], ["Si", 0.0059, 0.756, 0.3377], ["Ge", 0.2482, 0.4987, 0.3397], ["Si", 0.5047, 0.2546, 0.3381], ["Ge", 0.7501, 0.9989, 0.3371], ["Si", 0.4968, 0.7471, 0.3393], ["Ge", 0.7525, 0.5023, 0.3401], ["Si", 0.1236, 0.1264, 0.2961], ["Si", 0.3764, 0.3736, 0.2961], ["Si", 0.1236, 0.6264, 0.2961], ["Si", 0.3764, 0.8736, 0.2961], ["Si", 0.6236, 0.1264, 0.2961], ["Si", 0.8764, 0.3736, 0.2961], ["Si", 0.6236, 0.6264, 0.2961], ["Si", 0.8764, 0.8736, 0.2961], ["Si", 0.9986, 0.0014, 0.2548], ["Si", 0.2514, 0.2486, 0.2548], ["Si", 0.9986, 0.5014, 0.2548], ["Si", 0.2514, 0.7486, 0.2548], ["Si", 0.4986, 0.0014, 0.2548], ["Si", 0.7514, 0.2486, 0.2548], ["Si", 0.4986, 0.5014, 0.2548], ["Si", 0.7514, 0.7486, 0.2548], ["Ge", 0.1236, 0.3736, 0.2125], ["Si", 0.3764, 0.1264, 0.2125], ["Ge", 0.1236, 0.8736, 0.2125], ["Si", 0.3764, 0.6264, 0.2125], ["Ge", 0.6236, 0.3736, 0.2125], ["Si", 0.8764, 0.1264, 0.2125], ["Ge", 0.6236, 0.8736, 0.2125], ["Si", 0.8764, 0.6264, 0.2125], ["Si", 0.9986, 0.2486, 0.1692], ["Ge", 0.2514, 0.0014, 0.1692], ["Si", 0.9986, 0.7486, 0.1692], ["Ge", 0.2514, 0.5014, 0.1692], ["Si", 0.4986, 0.2486, 0.1692], ["Ge", 0.7514, 0.0014, 0.1692], ["Si", 0.4986, 0.7486, 0.1692], ["Ge", 0.7514, 0.5014, 0.1692], ["Si", 0.1236, 0.1264, 0.1269], ["Si", 0.3764, 0.3736, 0.1269], ["Si", 0.1236, 0.6264, 0.1269], ["Si", 0.3764, 0.8736, 0.1269], ["Si", 0.6236, 0.1264, 0.1269], ["Si", 0.8764, 0.3736, 0.1269], ["Si", 0.6236, 0.6264, 0.1269], ["Si", 0.8764, 0.8736, 0.1269], ["Si", 0.9985, 0.0006, 0.0836], ["Si", 0.2466, 0.2552, 0.0862], ["Si", 0.0004, 0.499, 0.0857], ["Si", 0.2506, 0.751, 0.0852], ["Si", 0.4969, 0.9985, 0.0858], ["Si", 0.7515, 0.2514, 0.0829], ["Si", 0.5005, 0.4981, 0.0849], ["Si", 0.7492, 0.7506, 0.0845], ["Ge", 0.0965, 0.3495, 0.0426], ["Si", 0.3716, 0.127, 0.0461], ["Ge", 0.12, 0.8687, 0.0405], ["Si", 0.3687, 0.6176, 0.0447], ["Ge", 0.6259, 0.3775, 0.0384], ["Si", 0.8813, 0.1313, 0.0398], ["Ge", 0.6106, 0.8646, 0.0416], ["Si", 0.8795, 0.6283, 0.0436], ["Si", 0.9778, 0.1933, 0.9793], ["Ge", 0.225, 0.0234, 0.0003], ["Si", 0.0187, 0.7211, 0.9983], ["Ge", 0.2222, 0.4991, 0.0054], ["Si", 0.5136, 0.2249, 0.0036], ["Ge", 0.7371, 0.0036, 0.9996], ["Si", 0.5026, 0.7147, 0.0004], ["Ge", 0.7399, 0.5317, 0.9959], ["O", 0.5803, 0.5477, 0.7303], ["O", 0.6593, 0.6305, 0.5459], ["O", 0.3219, 0.4514, 0.5842], ["Zr", 0.5627, 0.2065, 0.5721], ["La", 0.111, 0.1688, 0.9013], ["Zr", 0.3952, 0.447, 0.7296], ["O", 0.8191, 0.3479, 0.8812], ["O", 0.0238, 0.251, 0.7494], ["La", 0.8234, 0.7915, 0.9045], ["O", 0.1179, 0.6224, 0.4399], ["O", 0.5784, 0.402, 0.9115], ["O", 0.1889, 0.9984, 0.8667], ["La", 0.5152, 0.7415, 0.4943], ["La", 0.3638, 0.0766, 0.842], ["O", 0.0199, 0.6657, 0.5797], ["O", 0.7356, 0.186, 0.8123], ["O", 0.7949, 0.2446, 0.4713], ["La", 0.2161, 0.1765, 0.7321], ["O", 0.5525, 0.2854, 0.6252], ["O", 0.9646, 0.7699, 0.9555], ["O", 0.4026, 0.1737, 0.5407], ["O", 0.28, 0.4696, 0.9544], ["O", 0.0021, 0.3262, 0.9592], ["O", 0.3705, 0.5234, 0.8781], ["La", 0.1298, 0.086, 0.6165], ["O", 0.103, 0.0635, 0.6864], ["O", 0.3347, 0.5867, 0.762], ["La", 0.2435, 0.4463, 0.8258], ["La", 0.5193, 0.5497, 0.5998], ["La", 0.8528, 0.0434, 0.518], ["O", 0.4387, 0.2429, 0.961], ["O", 0.018, 0.0459, 0.4675], ["O", 0.613, 0.6294, 0.9845], ["Zr", 0.0734, 0.9626, 0.8181], ["O", 0.713, 0.7008, 0.462], ["O", 0.4474, 0.95, 0.4554], ["La", 0.0053, 0.4897, 0.9167], ["La", 0.0236, 0.3069, 0.4941], ["La", 0.6059, 0.7883, 0.6947], ["O", 0.1175, 0.1345, 0.9812], ["O", 0.7249, 0.9521, 0.9464], ["O", 0.1065, 0.3148, 0.621], ["La", 0.7741, 0.127, 0.883], ["Zr", 0.2766, 0.3655, 0.6383], ["La", 0.4873, 0.9812, 0.951], ["O", 0.7604, 0.8418, 0.6484], ["O", 0.0484, 0.5039, 0.7903], ["O", 0.3225, 0.2646, 0.8775], ["O", 0.2442, 0.2082, 0.4682], ["O", 0.8626, 0.6907, 0.7771], ["O", 0.515, 0.2706, 0.7208], ["O", 0.6316, 0.7526, 0.7891], ["O", 0.2274, 0.0241, 0.7846], ["Zr", 0.0135, 0.6615, 0.8217], ["Zr", 0.7043, 0.574, 0.7758], ["O", 0.4353, 0.7694, 0.9598], ["O", 0.9701, 0.112, 0.8494], ["La", 0.3094, 0.0137, 0.5054], ["O", 0.7274, 0.9447, 0.7414], ["O", 0.2702, 0.9445, 0.5796], ["O", 0.0035, 0.1597, 0.5498], ["O", 0.2772, 0.7608, 0.4765], ["Zr", 0.4328, 0.8636, 0.5878], ["Zr", 0.5655, 0.8305, 0.8436], ["O", 0.9288, 0.478, 0.4593], ["La", 0.6743, 0.39, 0.6842], ["Zr", 0.7499, 0.0022, 0.6187], ["Zr", 0.8109, 0.8657, 0.7895], ["La", 0.7316, 0.4783, 0.5], ["O", 0.5151, 0.9811, 0.8833], ["O", 0.3282, 0.3237, 0.7746], ["O", 0.455, 0.9209, 0.7108], ["O", 0.5061, 0.5214, 0.4703], ["O", 0.1368, 0.7879, 0.7972], ["O", 0.3948, 0.6991, 0.5579], ["La", 0.3001, 0.7019, 0.9021], ["Zr", 0.7069, 0.497, 0.8849], ["O", 0.6998, 0.1007, 0.6742], ["O", 0.2207, 0.3914, 0.7005], ["O", 0.7134, 0.5397, 0.6349], ["O", 0.8081, 0.9045, 0.5672], ["O", 0.8107, 0.4447, 0.749], ["O", 0.7975, 0.5383, 0.9439], ["La", 0.4894, 0.1067, 0.6709], ["O", 0.1727, 0.4415, 0.5115], ["O", 0.7384, 0.1507, 0.5703], ["O", 0.1155, 0.6143, 0.9827], ["O", 0.5517, 0.0185, 0.6079], ["O", 0.6415, 0.6997, 0.8809], ["O", 0.305, 0.189, 0.6478], ["O", 0.7302, 0.9271, 0.8434], ["O", 0.6204, 0.1263, 0.9891], ["La", 0.9045, 0.097, 0.7059], ["O", 0.9473, 0.8357, 0.8422], ["O", 0.8648, 0.8829, 0.4409], ["O", 0.8828, 0.5976, 0.8658], ["O", 0.5076, 0.7543, 0.6321], ["O", 0.9498, 0.9772, 0.7712], ["La", 0.9089, 0.3231, 0.8147], ["O", 0.9181, 0.1216, 0.9392], ["Zr", 0.4016, 0.3797, 0.9173], ["La", 0.6136, 0.1078, 0.7654], ["La", 0.899, 0.2984, 0.6007], ["O", 0.4196, 0.4712, 0.6666], ["O", 0.5722, 0.3665, 0.542], ["La", 0.8188, 0.6971, 0.5928], ["O", 0.3721, 0.3715, 0.4332], ["O", 0.6246, 0.1115, 0.4383], ["O", 0.4919, 0.9697, 0.7988], ["O", 0.2809, 0.985, 0.951], ["O", 0.914, 0.0803, 0.6306], ["O", 0.0789, 0.353, 0.8646], ["O", 0.3852, 0.7847, 0.8426], ["La", 0.3666, 0.3669, 0.5128], ["La", 0.1821, 0.6234, 0.5456], ["O", 0.8769, 0.3195, 0.6759], ["La", 0.3343, 0.8109, 0.7713], ["La", 0.0056, 0.4357, 0.7173], ["O", 0.1329, 0.619, 0.8683], ["O", 0.8825, 0.4063, 0.5412], ["O", 0.6718, 0.4792, 0.8241], ["O", 0.4917, 0.9134, 0.5334]]}, "definitions": "The barrier for holes is the channel's valence edge less the insulator's, and that for electrons is the insulator's conduction edge less the channel's. By our own rule, the glass's valence edge passes over one filled level for every 20 anions, which in oxides usually puts it 0.2 to 0.7 eV under the highest, and with nitrogen can put it further. Its conduction edge passes over up to as many empty levels that are spread over fewer than ten atoms.", "run_times": ["r²SCAN and HSE06 on the channel's crystal in our DFT code (8 atoms): 120 s on 16 vCPUs (Intel Xeon).", "melt, quench and vibrations of the glass with PET-MAD, 6 runs (98 atoms): 1,840 to 1,894 s each on 4 vCPUs (AMD EPYC).", "r²SCAN relaxation of the glass in our DFT code, 6 runs (98 atoms): 285 to 915 s each on 16 vCPUs (AMD EPYC, Intel Xeon).", "levels of the glass in our DFT code, once with HSE06 and twice with dielectric-dependent PBE0, 6 runs (98 atoms): 290 to 583 s each on 16 vCPUs (AMD EPYC).", "melt and quench of the insulator on the channel with PET-MAD, 10 runs (210 atoms): 434 to 1,147 s each on 16 vCPUs (AMD EPYC, Intel Xeon).", "r²SCAN relaxation of the stack in our DFT code, 10 runs (210 atoms): 219 to 472 s each on 16 vCPUs (AMD EPYC, Intel Xeon)."]}